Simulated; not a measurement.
{"formula": "HgReO4Cl", "space_group": "C2/m", "property": "effective masses", "method": {"name": "r²SCAN+rVV10 without spin–orbit coupling or phonons, as the bare bands' conductivity masses, averaged over each edge's carriers at 300 K", "program": "The DFT code and BoltzTraP2 26.3.1"}, "notes": ["A carrier's mass is the harmonic mean over directions.", "The distance to the next band is the least at one k-point, among the states within 0.1 eV of the edge.", "Spin–orbit coupling on its heavy atoms can change the masses markedly.", "Values are capped at 50 mₑ. A heavier mass is only rough, and the interpolation's noise can make it far too light.", "Coordinates of k are in the reciprocal axes of the conventional cell.", "The remaining notes are on the crystal's structure and ground state.", "In a crystal of molecules, the gap in r²SCAN+rVV10 was typically 35 to 45% narrower than by G₀W₀ in our tests."], "caution": "Some of these results are doubtful; see the notes after them.", "values": {"electron_mass_mₑ": 2.8, "electron_masses_by_direction_mₑ": {"at 4° from the normal to the bc plane": 1.8, "at 4° from c": 2.5, "along b": 8.2}, "electron_density_of_states_mass_mₑ": 5.8, "effective_density_of_conduction_states_at_300_K_per_cm3": 3.5e+20, "conduction_bottom_at": "near k = (0.96, 0.14, −0.33)", "distance_to_the_next_conduction_band_eV": 0.48, "hole_mass_mₑ": 3.4, "hole_masses_by_direction_mₑ": {"at 4° from c": 1.3, "at 4° from the normal to the bc plane": 11, "along b": "over 50"}, "hole_density_of_states_mass_mₑ": 9.6, "effective_density_of_valence_states_at_300_K_per_cm3": 7.4e+20, "valence_top_at": "near k = (0, 0.69, 0)", "distance_to_the_next_valence_band_eV": 0.11}, "structure": {"cell": {"a": 10.869, "b": 7.512, "c": 7.371, "beta": 119.15}, "sites": [["Hg", "4i", 0.1996, 0, 0.128], ["Re", "4i", 0.3807, 0, 0.7029], ["O", "4i", 0.3526, 0, 0.4482], ["O", "4i", 0.439, 0, 0.1325], ["O", "8j", 0.1959, 0.3137, 0.2604], ["Cl", "4i", 0.0393, 0, 0.7751]], "relaxed_in": "r²SCAN+rVV10", "starting_structure": "a calculated one from the Alexandria database"}, "ground_state": {"method": "r²SCAN+rVV10", "program": "dft", "energy_above_hull_meV_per_atom": 27, "magnetic_order": "none"}, "notes_on_the_results": {"notes": ["Holes, whose edge lies at a point near k = (0, 0.69, 0): 1.28 mₑ at 4° from c, 11.4 at 4° from the normal to the bc plane and 220 along b, with a harmonic mean of 3.45. Their density-of-states mass, with all bands and valleys, is 9.55 mₑ. At the edge's own wavevector, the next band lies 0.44 eV lower. Among the states within 0.1 eV of the edge, that vertical distance falls to about 0.11 eV.", "HSE06 puts the valence top at Γ, so the holes' masses may differ from these."], "on_the_method": {"known_error": "We have no test on crystals of molecules or on bands as narrow as its holes', whose masses depend strongly on the functional, and whose real carriers often hop as small polarons."}}, "run_times": {"this_property": ["r²SCAN+rVV10 single point with band energies, 5 runs (14 atoms, 36 k-points): from 8 s (bands at 266 k-points) to 21 s (bands at 282 k-points) on 16 vCPUs (Intel Xeon), summing to 73 s.", "r²SCAN+rVV10 single point with band energies (14 atoms, 36 k-points, bands at 1 k-point): 14 s on 4 vCPUs (Intel Xeon).", "BoltzTraP2, band interpolation and Boltzmann transport (14 atoms, 6 bands, 567 irreducible k-points): 5 s on 4 vCPUs (AMD EPYC).", "Together these used 21 vCPU-minutes."]}}